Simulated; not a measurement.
{"material": "amorphous As₂₉Ge₁₈Se₃₅S₁₈", "family": "selector and phase-change alloys", "design": {"base": "Se", "second": "As", "second_percent": 29, "third": "Ge", "third_percent": 18, "fourth": "S", "fourth_percent": 18}, "nominal_atomic_percent": {"As": 29.0, "Ge": 18.0, "S": 18.0, "Se": 35.0}, "method": "One cell of this glass, which learned potentials quenched from the melt and DFT then relaxed. One cell's values scatter about the glass's. The melts were cooled under a load, which was chosen to bring six trial glasses near their measured densities. So fast a quench leaves more disorder than a real glass has, and the composition may really crystallise or unmix. VASP then calculated the cells in r²SCAN+rVV10 at one k-point, without spin. A cell counts as relaxed if no force is over 0.15 eV/Å. A learned potential proposes how the ions follow a strain or a field, and directions in which it slides are pinned. That can leave one cell's modulus a fifth too high. The moduli are Voigt's averages, an upper bound. Neighbours are counted within 0.4 Å of the sum of their covalent radii but not across four-membered rings, and their means are over the atoms. The mean bond length averages each kind of bond's median. The formation energy is from the elements' crystals and molecules, whose runs had their own cutoff and k-meshes, with no correction. The electrons' responses are plain r²SCAN's. The spectrum is of independent electrons on a finer mesh, with the empty bands raised by HSE06's shift. Tauc's line is fitted where α is 100,000 to 400,000 per cm. The index is at 1550 nm, from that spectrum alone. The index leaves out the defects' absorption, below the Tauc gap or under 0.25 eV in r²SCAN. A nearly gapless cell's index can be a fifth from the others'.", "check_against_measurements": {"summary": "Against measurements on chalcogenide films and glasses, this method's mean error, and its root-mean-square error in a change, were: density 3% low and 4% (32 cases, and 1 with no value); Young's modulus 14% low and 20% (32 cases); index 7% high and 11% (18 cases); dielectric constant κ 4% high and 24% (8 cases, and 2 with no value); Tauc gap 22% low and 29% (27 cases). Over amorphous materials of all sorts, they were 1% high and 2% for 50 bond lengths, and 1% high and 13% for 53 coordination numbers. Between like materials the Tauc gap did no better than predicting no change. There were too few cases to judge dielectric constant κ. No formation energy or thermal conductivity was compared.", "properties": {"density": {"bar": "met", "least_change_taken_as_resolved": "10%"}, "Young's modulus": {"bar": "missed, with an error in a change of 20%, against a bar of 13% and 44% for predicting no change", "least_change_taken_as_resolved": "22%"}, "refractive index": {"bar": "missed, with an error in a change of 11%, against a bar of 3.5% and 22% for predicting no change", "least_change_taken_as_resolved": "13%"}, "mean bond length": {"bar": "missed, with an error in a change of 2.7% among films, against a bar of 2% and 22% for predicting no change", "least_change_taken_as_resolved": "4%"}, "mean coordination number": {"bar": "missed, with an error in a change of 13% (15% among films), against a bar of 10% and 69% for predicting no change", "least_change_taken_as_resolved": "17%"}}, "failed": {"Tauc gap, between like materials": "an error in a change of 29%, against a bar of 9% and 24% for predicting no change"}}, "atoms_in_the_cell": {"As": 28, "Ge": 18, "S": 18, "Se": 34}, "density_g_per_cm3": 4.055, "youngs_modulus_gpa": 20.619, "mean_coordination": 2.612, "mean_bond_length_angstrom": 2.381, "formation_energy_ev_per_atom": -0.107, "static_dielectric_constant": 9.504, "refractive_index": 2.741, "tauc_gap_ev": 1.548, "bulk_modulus_gpa": 14.51, "shear_modulus_gpa": 8.162, "electronic_dielectric_constant": 7.204, "hse06_gap_between_levels_at_gamma_ev": 1.279, "failures": [], "structure_from_the_learned_potential": {"cubic_cell_side_angstrom": 13.911, "positions_angstrom": {"As": [[2.487, 2.561, 4.999], [5.127, 9.609, 13.831], [11.81, 2.191, 0.125], [6.951, 2.013, 10.92], [5.262, 5.675, 12.013], [3.808, 12.45, 3.855], [7.709, 12.298, 12.613], [8.531, 0.697, 12.328], [0.076, 13.014, 2.656], [11.392, 3.089, 3.336], [3.376, 6.671, 10.696], [4.622, 8.907, 4.159], [7.333, 1.366, 0.496], [9.538, 9.029, 13.283], [9.52, 6.081, 4.167], [11.855, 13.066, 9.812], [9.977, 6.709, 0.026], [13.489, 1.376, 7.08], [12.225, 7.766, 5.798], [7.041, 6.226, 9.367], [0.881, 4.185, 10.749], [3.81, 3.155, 9.721], [4.422, 12.402, 10.9], [2.616, 9.081, 11.239], [5.294, 12.61, 13.278], [8.6, 7.613, 7.902], [0.427, 10.477, 8.73], [2.483, 2.433, 11.747]], "Ge": [[6.581, 13.049, 5.842], [6.31, 0.612, 9.025], [13.457, 7.801, 0.279], [6.321, 4.78, 1.229], [12.187, 7.361, 8.239], [11.497, 3.825, 9.728], [8.385, 9.942, 1.403], [10.658, 7.349, 2.32], [2.84, 8.83, 13.719], [13.383, 12.291, 5.987], [7.011, 10.089, 6.287], [6.24, 7.592, 13.175], [4.067, 4.98, 3.813], [5.92, 9.875, 2.202], [0.559, 11.359, 0.818], [2.508, 8.136, 6.351], [0.435, 0.002, 12.506], [8.541, 3.207, 9.53]], "S": [[1.548, 0.673, 10.704], [9.304, 3.978, 3.439], [10.012, 9.463, 2.877], [1.843, 3.69, 8.736], [12.589, 10.648, 7.282], [2.173, 10.16, 7.325], [7.758, 9.653, 8.312], [7.081, 6.884, 1.25], [11.312, 5.687, 5.484], [1.819, 12.292, 13.135], [10.358, 2.246, 8.607], [6.4, 12.447, 9.812], [13.011, 2.771, 10.954], [5.539, 12.092, 2.428], [5.255, 11.419, 6.645], [7.665, 0.514, 7.248], [0.026, 11.253, 4.099], [6.116, 4.168, 3.344]], "Se": [[4.237, 4.704, 0.055], [4.796, 7.028, 8.752], [12.284, 4.208, 1.378], [9.686, 4.748, 10.94], [2.409, 3.636, 2.821], [3.629, 4.521, 6.058], [10.725, 1.159, 2.038], [9.862, 12.169, 9.737], [11.774, 0.101, 5.878], [12.885, 5.069, 8.314], [2.337, 0.006, 2.589], [3.669, 7.12, 2.89], [12.94, 10.012, 13.484], [8.743, 12.274, 0.915], [4.092, 1.17, 8.379], [13.023, 7.388, 2.563], [6.538, 7.985, 5.278], [0.152, 2.914, 5.3], [5.058, 1.086, 13.586], [12.133, 13.117, 12.196], [1.26, 13.512, 6.932], [12.07, 6.556, 12.737], [4.685, 10.035, 10.627], [1.666, 6.746, 13.799], [0.264, 1.597, 0.348], [7.917, 3.642, 13.867], [0.564, 6.868, 5.758], [10.328, 7.978, 9.515], [8.29, 11.62, 4.979], [7.241, 4.333, 7.879], [2.055, 9.863, 1.828], [5.08, 0.482, 4.629], [13.879, 8.291, 9.61], [7.87, 8.445, 11.694]]}}, "structure_relaxed_by_dft": {"cubic_cell_side_angstrom": 13.976, "positions_angstrom": {"As": [[2.498, 2.619, 5.169], [5.165, 9.561, 0.024], [11.833, 2.123, 0.019], [6.968, 2.0, 10.927], [5.315, 5.666, 12.147], [3.774, 12.454, 3.937], [7.687, 12.357, 12.654], [8.54, 0.69, 12.351], [0.054, 13.036, 2.669], [11.488, 3.199, 3.197], [3.433, 6.715, 10.857], [4.578, 8.896, 4.273], [7.284, 1.387, 0.422], [9.569, 9.169, 13.316], [9.587, 6.157, 4.097], [11.82, 13.323, 9.833], [10.02, 6.812, 13.877], [13.529, 1.359, 7.158], [12.278, 7.861, 5.807], [7.122, 6.243, 9.515], [0.902, 4.267, 10.798], [3.829, 3.183, 9.772], [4.447, 12.472, 10.949], [2.604, 9.147, 11.351], [5.283, 12.672, 13.328], [8.616, 7.615, 7.973], [0.441, 10.504, 8.736], [2.485, 2.503, 11.811]], "Ge": [[6.57, 13.06, 5.888], [6.332, 0.591, 9.037], [13.538, 7.83, 0.215], [6.366, 4.801, 1.289], [12.26, 7.37, 8.232], [11.575, 3.859, 9.778], [8.419, 10.027, 1.406], [10.688, 7.389, 2.216], [2.872, 8.856, 13.816], [13.436, 12.32, 6.006], [7.022, 10.093, 6.345], [6.319, 7.602, 13.289], [4.117, 5.003, 3.872], [5.948, 9.897, 2.308], [0.616, 11.389, 0.844], [2.538, 8.206, 6.398], [0.456, 13.955, 12.556], [8.614, 3.18, 9.596]], "S": [[1.575, 0.717, 10.773], [9.381, 4.03, 3.405], [10.066, 9.503, 2.858], [1.868, 3.764, 8.765], [12.648, 10.648, 7.302], [2.188, 10.259, 7.33], [7.906, 9.712, 8.337], [7.224, 6.882, 1.271], [11.424, 5.771, 5.372], [1.866, 12.36, 13.222], [10.448, 2.241, 8.676], [6.438, 12.498, 9.859], [13.112, 2.852, 11.028], [5.464, 12.116, 2.468], [5.266, 11.421, 6.725], [7.698, 0.461, 7.261], [0.023, 11.272, 4.119], [6.19, 4.229, 3.43]], "Se": [[4.257, 4.76, 0.163], [4.919, 7.117, 8.923], [12.224, 4.241, 1.125], [9.763, 4.661, 11.077], [2.49, 3.575, 2.93], [3.651, 4.642, 6.131], [10.754, 1.209, 2.004], [9.926, 12.258, 9.703], [11.853, 0.085, 5.894], [12.93, 5.06, 8.274], [2.318, 13.947, 2.671], [3.702, 7.133, 2.919], [13.061, 10.063, 13.542], [8.708, 12.371, 0.939], [4.101, 1.187, 8.435], [13.047, 7.308, 2.464], [6.485, 7.959, 5.412], [0.147, 2.908, 5.389], [5.04, 1.116, 13.516], [12.239, 13.105, 12.197], [1.221, 13.533, 7.015], [12.121, 6.728, 12.662], [4.662, 10.07, 10.659], [1.684, 6.754, 13.88], [0.226, 1.527, 0.358], [7.89, 3.666, 13.888], [0.581, 7.009, 5.7], [10.392, 7.914, 9.566], [8.242, 11.612, 4.953], [7.36, 4.393, 7.961], [2.11, 9.898, 1.875], [5.003, 0.426, 4.757], [0.058, 8.251, 9.543], [7.834, 8.643, 11.771]]}}, "run_times": ["melt and quench on a learned NEP in LAMMPS, and an anneal on PET-MAD-S 1.6, 6 runs (98 to 102 atoms): 816 to 965 s each on 4 vCPUs (Intel Xeon).", "r²SCAN+rVV10 relaxation in VASP, 6 runs (98 to 102 atoms): 349 to 1,709 s each on 16 vCPUs (AMD EPYC, Intel Xeon).", "r²SCAN response to a field in VASP, 4 runs (98 to 102 atoms): 1,931 to 3,740 s each on 16 vCPUs (AMD EPYC).", "r²SCAN+rVV10 force constants in VASP, 4 runs (98 to 102 atoms): 530 to 995 s each on 16 vCPUs (AMD EPYC).", "r²SCAN+rVV10 elastic constants in VASP, 6 runs (98 to 102 atoms): 930 to 1,314 s each on 16 vCPUs (AMD EPYC, Intel Xeon).", "HSE06 levels in VASP, 4 runs (98 to 102 atoms): 181 to 246 s each on 16 vCPUs (AMD EPYC).", "r²SCAN optical spectrum in VASP, 4 runs (98 to 102 atoms): 525 to 876 s each on 16 vCPUs (AMD EPYC, Intel Xeon)."]}